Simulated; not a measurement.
{"formula": "La3Te4", "space_group": "I-43d", "property": "relaxed structure and ground state", "method": {"name": "PBE", "program": "VASP 6.6.1", "in_general": "The crystal is relaxed with density functional theory in VASP, a plane-wave PAW code, using PBE, a GGA functional, with spin. DFT starts from a learned potential's guess (PET-MAD or PET-OMat) where that lies near the starting structure, and from the starting structure too where the guess goes far. A few collinear magnetic orders are tried wherever a moment survives, and the relaxation keeps the starting symmetry unless such an order lowers it. All this is at 0 K, for perfectly ordered crystals, without zero-point energy, spin–orbit coupling, a Hubbard U or long-range dispersion forces. VASP gives the energies, forces and stresses, and our own optimiser moves the atoms and the cell, with the stress corrected for the finite cutoff."}, "structure": {"cell": {"a": 9.691}, "sites": [["La", "12a", 0.375, 0, 0.25], ["Te", "16c", 0.0759, 0.0759, 0.0759]], "relaxed_in": "PBE", "starting_structure": "a measured one from the Crystallography Open Database", "before_relaxation": {"space_group": "I-43d", "cell": {"a": 9.619}, "sites": [["La", "12a", 0.375, 0, 0.25], ["Te", "16c", 0.083, 0.083, 0.083]]}}, "values": {"volume_Å3_per_atom": 32.51, "density_g_per_cm3": 6.77, "formation_energy_eV_per_atom": -1.602, "band_gap_eV": 0.0, "magnetic_order": "none"}, "measured": ["Measured at an unlisted temperature: a = 9.619 Å (Inorganic Materials (USSR) 1, 943, 1965; COD 1537887). The relaxed volume is 2.3% larger. In the measured cell, the relaxed fractional coordinates put every atom within 0.12 Å of its measured place."], "notes_on_the_results": {"notes": ["Relaxed La₃Te₄: space group I-43d, 14 atoms in the primitive cell, 32.51 Å³ per atom, 6.77 g/cm³", "Neighbours: La has 8 Te (4 at 3.28 and 4 at 3.43 Å). Te has 6 La (3 at 3.28 and 3 at 3.43 Å).", "DFT ends in this structure both from the starting structure and from a learned potential's guess.", "Formation energy: −1.602 eV per atom, from double hcp La (space group P6_3/mmc) and trigonal Te (space group P3_121).", "Magnetism: no moments. No lower state came from starting with parallel spins.", "Band gap (PBE): none, so it is a metal. The density of states at the Fermi level, averaged over about 0.1 eV, is 1.00 per eV per atom."]}, "run_times": {"this_calculation": ["VASP, PBE single point, 5 runs (14 atoms): from 40 s (3×3×3 k-mesh, spin-polarised, light settings) to 87 s (4×4×4 k-mesh, spin-polarised, light settings) on 16 vCPUs, summing to 4.8 min.", "The learned potential PET-OMat, finite-difference Hessian to precondition DFT's relaxation, 2 runs (14 atoms): 9 s each on 4 vCPUs (Intel Xeon).", "VASP, PBE relaxation, 2 runs (14 atoms, 3 steps): 2.1 min (3×3×3 k-mesh) and 2.6 min (4×4×4 k-mesh) on 16 vCPUs.", "VASP, PBE single point with band energies (14 atoms, 5×5×5 k-mesh, bands at 32 k-points): 3.4 min on 16 vCPUs (Intel Xeon).", "Together these used 3.5 vCPU-hours."]}}